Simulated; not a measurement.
{"formula": "CaRhP", "space_group": "I4_1md", "property": "relaxed structure and formation energy", "method": {"name": "r²SCAN", "program": "dft", "known_error": "On compounds other than oxides and halides in our tests, it missed measured formation enthalpies by 0.06 eV per atom and volumes by 1.6% on average. Its competing phases and elements may have used any of our builds. Put on one zero, their energies agreed within 0.13 meV per atom in nine of ten, but about one magnetic run in fifty ended in another state."}, "notes": ["A learned potential took the relaxation's first steps, and DFT finished it. No distortion of lower symmetry was looked for, except any that an order of spins or orbitals brings, so the crystal may be unstable against one.", "The hull is built from a list of measured and predicted phases of these elements, in the same method. Most of those were relaxed by a learned potential and then loosely by DFT, which in a few left the potential's cell as it was.", "In our tests the cohesive energies of 22 transition metals missed by 0.4 eV per atom on average, and a compound carries its elements' errors in proportion.", "The states at the Fermi level are averaged over about 0.1 eV.", "The formation energy is relative to fcc Ca, fcc Rh and black P (measured enthalpies usually start from red P or else from white P, which lies higher)."], "structure": {"cell": {"a": 4.142, "c": 13.319}, "sites": [["Ca", "4a", 0, 0, 0], ["Rh", "4a", 0, 0, 0.4136], ["P", "4a", 0, 0, 0.5844]], "relaxed_in": "r²SCAN", "before_relaxation": {"source": "a calculated one, made by putting other elements into a structure from the Materials Project or the Crystallography Open Database and relaxing it with the learned potential PET-OMat", "space_group": "I4_1md", "cell": {"a": 4.164, "c": 13.422}, "sites": [["Ca", "4a", 0, 0, 0], ["Rh", "4a", 0, 0, 0.4147], ["P", "4a", 0, 0, 0.5846]]}}, "values": {"formation_energy_eV_per_atom": -1.124, "energy_above_hull_meV_per_atom": 34, "cohesive_energy_eV_per_atom": 4.76, "band_gap_eV": 0.0, "states_at_fermi_level_per_eV_per_atom": 0.5, "unenhanced_sommerfeld_coefficient_mJ_per_K2_per_mol_of_atoms": 1.18, "density_g_per_cm3": 5.06, "volume_Å3_per_atom": 19.04, "magnetic_order": "none", "dimensions_of_bonding": 3, "is_polar": true, "nearest_neighbours_Å": {"Rh–P": 2.27, "Ca–Rh": 3.01}, "neighbours": {"Ca": "6 Rh (2 at 3.01 and 4 at 3.15 Å) and 6 P (2 at 3.03 and 4 at 3.14 Å) [CaP₆ trigonal prism]", "Rh": "3 P (1 at 2.27 and 2 at 2.32 Å) and 6 Ca (2 at 3.01 and 4 at 3.15 Å) [RhP₃ trigonal plane]", "P": "3 Rh (1 at 2.27 and 2 at 2.32 Å) and 6 Ca (2 at 3.03 and 4 at 3.14 Å)"}, "shortest_distances_of_other_pairs_Å": {"Ca–Ca": 3.92, "Rh–Rh": 3.92}, "lowest_mixture_of_other_formulas": [{"formula": "Ca5Rh19P12", "space_group": "P-62m", "share_of_atoms": 0.462, "formation_energy_eV_per_atom": -1.03, "structure_is_from": "the Materials Project"}, {"formula": "Ca3Rh2P2", "space_group": "Pbcm", "share_of_atoms": 0.314, "formation_energy_eV_per_atom": -1.096, "structure_is_from": "Alexandria"}, {"formula": "Ca3P2", "space_group": "C2/m", "share_of_atoms": 0.224, "formation_energy_eV_per_atom": -1.334, "structure_is_from": "OQMD"}], "energy_above_that_mixture_meV_per_atom": -5}, "notes_on_the_results": {"notes": ["Through its 6 P, Ca shares faces with 2 Ca, edges with 6 Ca and 6 Rh, and corners with 12 Ca (Ca–P–Ca 135 to 138°) and 6 Rh. Through its 3 P, Rh shares edges with 6 Ca, and corners with 6 Ca and 6 Rh (Rh–P–Rh 117 to 126°).", "The crystal lies 34 meV per atom above another structure of this formula, one from OQMD in space group P2_13. That structure has a formation energy of −1.158 eV per atom and 19.5 Å³ per atom, and is listed with 12 atoms in its primitive cell. On its own mesh of k-points, that structure's gap is zero in r²SCAN.", "No lower state came from starting with parallel or opposed spins."]}, "run_times": {"relaxation_and_ground_state": ["The learned potential PET-MAD, first guess at the structure, which DFT may not use (6 atoms): 10 s on 4 vCPUs (Intel Xeon).", "r²SCAN single point, 7 runs (6 atoms): from 10 s (288 k-points, light settings) to 21 s (800 k-points) on 4 vCPUs (AMD EPYC), summing to 1.7 min.", "r²SCAN single point, 2 runs (spin-polarised, light settings): 14 s (12 atoms, 144 k-points) and 24 s (24 atoms, 72 k-points) on 16 vCPUs (AMD EPYC).", "r²SCAN relaxation (6 atoms, 400 k-points, 5 steps): 22 s on 4 vCPUs (AMD EPYC).", "r²SCAN single point with band energies (6 atoms, 400 k-points, bands at 184 k-points): 25 s on 4 vCPUs (AMD EPYC).", "Together these used 21 vCPU-minutes."]}}